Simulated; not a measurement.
{"formula": "RbPuGeS3", "space_group": "P2_1/m", "property": "magnetic ground state among collinear orders", "method": {"name": "r²SCAN+rVV10", "program": "dft", "known_error": "On compounds of Ce, Yb and the actinides in our tests, it told rightly whether a magnet has a net moment or is an antiferromagnet in 29 of 41, and gave moments to 30 of 43 that have no magnetic order."}, "notes": ["The moments are spins alone, and a site's is that within a sphere whose radius is about 0.4 of its atom's shortest bond.", "A label such as S1 counts that element's sites, in the structure's order.", "The values with spin–orbit coupling rest on a further run, with no atom moved and the spins started along c. All the others leave it out. A small change in an actinide's spin doesn't show that the coupling matters little.", "A partly filled 5f shell has several states in r²SCAN, and a calculation can end in one that is up to 0.1 eV per atom above the lowest, with another gap and another ranking of the magnetic orders.", "The moments on plutonium are the spins alone, without the orbital moment, which opposes the spin and is usually as large or larger. The real moments on plutonium, and their order, may be quite different, or they may vanish. With five 5f electrons plutonium's real moment is about 1 μB at most, and with six it is zero, so a larger spin here doesn't mean a larger real moment.", "r²SCAN puts the filled 5f levels of plutonium too high and the empty ones too low, so the real gap may be much wider than r²SCAN's.", "The ground state's two gaps alone don't show whether spin–orbit coupling has inverted the bands.", "With spin–orbit coupling a gap in r²SCAN+rVV10 is usually too narrow, unless the bands are inverted, so it needn't be nearer the real one than the gap without."], "caution": "Some of these results are doubtful; see the notes after them.", "values": {"magnetic_order": "ferromagnetic", "kind_of_order_is_decided_in_this_method": false, "net_moment_μB_per_formula_unit": 5.0, "magnetisation_T": 0.34, "site_moments_μB": {"Pu": 4.7, "S1": -0.03, "S2": -0.07}, "with_spin_orbit": {"sizes_of_spin_moments_μB": {"Pu": 4.53}, "net_spin_moment_μB_per_formula_unit": 4.86}, "without_it_on_the_same_k_points": {"sizes_of_spin_moments_μB": {"Pu": 4.7}, "net_spin_moment_μB_per_formula_unit": 5.0}, "list_of_orders": [{"order": "spins opposed in none of the Pu–Pu pairs at 3.92 Å, none at 4.06 Å, all at 7.89 Å and all at 8.30 Å", "energy_meV_per_magnetic_atom": -0.5}, {"order": "spins opposed in none of the Pu–Pu pairs at 3.92 Å, none at 4.06 Å, none at 7.89 Å and all at 8.30 Å", "energy_meV_per_magnetic_atom": -0.5}, {"order": "parallel spins", "energy_meV_per_magnetic_atom": 0}, {"order": "spins opposed in none of the Pu–Pu pairs at 3.92 Å, none at 4.06 Å, all at 7.89 Å and none at 8.30 Å", "energy_meV_per_magnetic_atom": 0.1}, {"order": "spins opposed in all of the Pu–Pu pairs at 3.92 Å, half at 4.06 Å, half at 7.89 Å and half at 8.30 Å", "energy_meV_per_magnetic_atom": 13.3}]}, "structure": {"cell": {"a": 8.42, "b": 3.925, "c": 10.916, "beta": 107.46}, "sites": [["Rb", "2e", 0.2482, 0.25, 0.2882], ["Pu", "2e", 0.6486, 0.25, 0.155], ["Ge", "2e", 0.1289, 0.25, 0.5613], ["S", "2e", 0.0997, 0.25, 0.7643], ["S", "2e", 0.5922, 0.25, 0.8922], ["S", "2e", 0.678, 0.25, 0.4198]], "relaxed_in": "r²SCAN+rVV10", "starting_structure": "a calculated one from the Alexandria database"}, "ground_state": {"method": "r²SCAN+rVV10", "program": "dft", "energy_above_hull_meV_per_atom": 84}, "notes_on_the_results": {"notes": ["By their coarse meshes of k-points, the list's energies can be several meV off.", "The magnetic order is undecided, since the lowest states are too close to rank with confidence. One of them has opposed spins and no net moment, and the values are for another.", "This is the lowest state found from ten collinear starts. The list's distances and energies, per Pu, are from rougher runs with fewer k-points, on the structure relaxed from parallel spins. With the full k-points, and relaxed only where that promised a gain, the best other state lies within 0.1 meV per Pu of it. The list leaves out further states, from +7.3 up.", "A run with spin–orbit coupling can settle in several states, so it was started both afresh and from the saved density of a run without the coupling. The start from the density gives the values with the coupling, since it ended 28 meV per Pu atom below the fresh start, which had a gap of 0.29 eV. These starts can't rule out a still lower state. Each run that read the density was on the DFT code, and its time includes a repeat of the run that saved it."]}}